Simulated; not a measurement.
{"formula": "Fe2CrGe", "space_group": "F-43m", "property": "relaxed structure and formation energy", "method": {"name": "r²SCAN", "program": "dft", "known_error": "On magnetic metals in our tests, it missed measured formation enthalpies by 0.08 eV per atom and volumes by 2% on average. Its competing phases and elements may have used any of our builds. Put on one zero, their energies agreed within 0.13 meV per atom in nine of ten, but about one magnetic run in fifty ended in another state."}, "notes": ["A learned potential took the relaxation's first steps, and DFT finished it. No distortion of lower symmetry was looked for, except any that an order of spins or orbitals brings, so the crystal may be unstable against one.", "The hull is built from a list of measured and predicted phases of these elements, in the same method. Most of those were relaxed by a learned potential and then loosely by DFT, which in a few left the potential's cell as it was.", "In our tests the cohesive energies of 22 transition metals missed by 0.4 eV per atom on average, and a compound carries its elements' errors in proportion.", "The states at the Fermi level are averaged over about 0.1 eV.", "A label such as Fe1 counts that element's sites, in the structure's order.", "r²SCAN puts the magnetic metals Cr, Fe and Co too low in energy beside many of their compounds, so one that has been made can seem unstable, most of all where that element is among its competing phases. In our tests, the formation energies of CoSb, Co₂P, Zr₂Co, HfCo₂, FeGe, FeSi and Cr₃Si lay about 0.1 to 0.2 eV per atom above measured ones, but those of Pt's alloys with Cr or Fe (CrPt₃, FePt, FePt₃ and Fe₃Pt) lay about as far below.", "r²SCAN can give a metal moments that are too large, or that the real one lacks, and can choose the wrong order."], "values": {"formation_energy_eV_per_atom": 0.016, "energy_above_hull_meV_per_atom": 69, "cohesive_energy_eV_per_atom": 4.16, "band_gap_eV": 0.0, "states_at_fermi_level_per_eV_per_atom": 0.34, "unenhanced_sommerfeld_coefficient_mJ_per_K2_per_mol_of_atoms": 0.8, "density_g_per_cm3": 7.84, "volume_Å3_per_atom": 12.51, "magnetic_order": "ferrimagnetic", "kind_of_order_is_decided_in_this_method": true, "net_moment_μB_per_formula_unit": 1.98, "dimensions_of_bonding": 3, "is_polar": false, "nearest_neighbours_Å": {"Fe–Cr": 2.53, "Fe–Fe": 2.53, "Fe–Ge": 2.53}, "neighbours": {"Fe1": "4 Fe at 2.53 Å, 4 Ge at 2.53 Å and 6 Cr at 2.93 Å", "Fe2": "4 Fe at 2.53 Å, 4 Cr at 2.53 Å and 6 Ge at 2.93 Å", "Cr": "10 Fe (4 at 2.53 and 6 at 2.93 Å) and 4 Ge at 2.53 Å", "Ge": "10 Fe (4 at 2.53 and 6 at 2.93 Å) and 4 Cr at 2.53 Å"}, "lowest_mixture_of_other_formulas": [{"formula": "Fe3Ge", "space_group": "Pm-3m", "share_of_atoms": 0.667, "formation_energy_eV_per_atom": -0.075, "structure_is_from": "the Materials Project"}, {"formula": "Cr5Ge3", "space_group": "I4/mcm", "share_of_atoms": 0.222, "formation_energy_eV_per_atom": -0.012, "structure_is_from": "the Materials Project"}, {"formula": "Cr", "share_of_atoms": 0.111}], "energy_above_that_mixture_meV_per_atom": 69}, "structure": {"cell": {"a": 5.85}, "sites": [["Fe", "4a", 0, 0, 0], ["Fe", "4c", 0.25, 0.25, 0.25], ["Cr", "4b", 0.5, 0.5, 0.5], ["Ge", "4d", 0.75, 0.75, 0.75]], "relaxed_in": "r²SCAN", "before_relaxation": {"source": "a calculated one from the Open Quantum Materials Database", "space_group": "F-43m", "cell": {"a": 5.779}, "sites": [["Fe", "4a", 0, 0, 0], ["Fe", "4c", 0.25, 0.25, 0.25], ["Cr", "4b", 0.5, 0.5, 0.5], ["Ge", "4d", 0.75, 0.75, 0.75]]}}, "notes_on_the_results": {"notes": ["The formation energy is relative to ferromagnetic bcc Fe, antiferromagnetic bcc Cr and diamond Ge.", "Another structure of this formula, one built by analogy in space group Fm-3m, lies 107 meV per atom above the crystal."]}, "run_times": {"relaxation_and_ground_state": ["The learned potential PET-OMat, first guess at the structure, which DFT may not use (4 atoms): 13 s on 4 vCPUs (AMD EPYC).", "r²SCAN single point, 14 runs: from 5 s (4 atoms, 9×9×9 k-mesh, light settings) to 63 s (8 atoms, 432 k-points, spin-polarised, light settings) on 4 vCPUs (AMD EPYC), summing to 3.6 min.", "r²SCAN relaxation (4 atoms, 9×9×9 k-mesh, spin-polarised, 6 steps): 13 s on 4 vCPUs (AMD EPYC).", "r²SCAN relaxation, 3 runs (spin-polarised, 5 steps): from 11 s (8 atoms, 392 k-points) to 14 s (4 atoms, 16×16×16 k-mesh) on 16 vCPUs (AMD EPYC), summing to 38 s.", "r²SCAN single point with band energies, 2 runs (4 atoms, 16×16×16 k-mesh, spin-polarised): 17 s (bands at 19 k-points) and 20 s (bands at 145 k-points) on 4 vCPUs (AMD EPYC).", "Together these used 29 vCPU-minutes."]}}